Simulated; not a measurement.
{"formula": "Rh4CuGe2", "space_group": "R-3m", "property": "Bader charges", "method": {"name": "r²SCAN, with Bader's analysis of the density", "program": "our DFT code", "known_error": "In our tests on over 100 crystals, our DFT code's and VASP's mean charges of an element differed by 0.01 e in the median, and by about 0.3 e at most, in perchlorates, where our DFT code's match a calculation with all the electrons."}, "notes": ["Sites are numbered by element in the order of the structure's list, and are given only where an element's atoms differ by 0.05 e or more.", "A Bader charge is not an oxidation state: in a salt it's usually smaller, and in an alloy it also counts how the atoms share the space.", "Our own script averages the atoms' charges, and gives any maximum of the density on a bond between two like atoms of a non-metal or metalloid to those atoms.", "Electrons between the atoms, as in an electride, count as an atom's unless the density has a maximum there."], "structure": {"cell": {"a": 4.117, "c": 20.215}, "sites": [["Rh", "6c", 0, 0, 0.1258], ["Rh", "6c", 0, 0, 0.3764], ["Cu", "3a", 0, 0, 0], ["Ge", "6c", 0, 0, 0.2473]], "relaxed_in": "r²SCAN", "starting_structure": "a calculated one from the Alexandria database"}, "values": {"mean_charges_e": {"Rh": -0.32, "Cu": 0.26, "Ge": 0.5}, "charges_of_unlike_sites_e": {"Rh1": -0.28, "Rh2": -0.36}, "mean_basin_volumes_Å3": {"Rh": 16.2, "Cu": 9.7, "Ge": 12.1}}, "ground_state": {"method": "r²SCAN", "program": "our DFT code", "energy_above_hull_meV_per_atom": 15, "magnetic_order": "none"}, "run_times": {"this_property": ["Our DFT code, r²SCAN single point with Bader charges (7 atoms, 864 k-points): 18 s on 4 vCPUs (AMD EPYC)."]}}